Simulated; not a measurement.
{"formula": "K2OsO2Cl4", "space_group": "I4/mmm", "property": "relaxed structure and formation energy", "method": {"name": "r²SCAN", "program": "dft", "known_error": "On oxides and halides in our tests, it missed measured formation enthalpies by 0.07 eV per atom and volumes by 1% on average. Its competing phases and elements may have used one too. Put on one zero, their energies agreed within 0.13 meV per atom in nine of ten, but about one magnetic run in fifty ended in another state."}, "notes": ["A learned potential took the relaxation's first steps, and DFT finished it. No distortion of lower symmetry was looked for, except any that an order of spins or orbitals brings, so the crystal may be unstable against one.", "The values with spin–orbit coupling rest on a further run, with no atom moved. All the others leave it out.", "The hull is built from a list of measured and predicted phases of these elements, in the same method. Most of those were relaxed by a learned potential and then loosely by DFT, which in a few left the potential's cell as it was.", "In our tests the cohesive energies of 22 transition metals missed by 0.4 eV per atom on average, and a compound carries its elements' errors in proportion.", "The formation energy is relative to bcc K, hcp Os, O₂ molecules and Cl₂ molecules.", "Our list of phases has no other structure of this formula, so none was compared.", "The gap in r²SCAN is typically 20 to 30% too narrow, by our tests."], "structure": {"cell": {"a": 7.043, "c": 8.599}, "sites": [["K", "4d", 0, 0.5, 0.25], ["Os", "2a", 0, 0, 0], ["O", "4e", 0, 0, 0.2016], ["Cl", "8h", 0.2411, 0.2411, 0]], "relaxed_in": "r²SCAN", "before_relaxation": {"source": "a measured one from the Crystallography Open Database", "space_group": "I4/mmm", "cell": {"a": 6.991, "c": 8.752}, "sites": [["K", "4d", 0, 0.5, 0.25], ["Os", "2a", 0, 0, 0], ["O", "4e", 0, 0, 0.1999], ["Cl", "8h", 0.2406, 0.2406, 0]]}}, "values": {"formation_energy_eV_per_atom": -1.482, "energy_above_hull_meV_per_atom": 14, "cohesive_energy_eV_per_atom": 3.78, "band_gap_eV": 2.07, "gap_is_direct": true, "least_direct_gap_eV": 2.07, "density_g_per_cm3": 3.44, "volume_Å3_per_atom": 23.7, "magnetic_order": "none", "formation_energy_with_spin_orbit_eV_per_atom": -1.485, "band_gap_with_spin_orbit_eV": 1.97, "least_direct_gap_with_spin_orbit_eV": 2.02, "dimensions_of_bonding": 3, "is_polar": false, "nearest_neighbours_Å": {"Os–O": 1.73, "Os–Cl": 2.4, "K–Cl": 3.29}, "neighbours": {"K": "8 Cl at 3.29 Å and 4 O at 3.55 Å [distorted KCl₈O₄ cuboctahedron]", "Os": "2 O at 1.73 Å (180° apart) and 4 Cl at 2.40 Å [OsO₂Cl₄ octahedron, uneven bonds]", "O": "1 Os at 1.73 Å and 4 K at 3.55 Å", "Cl": "1 Os at 2.40 Å and 4 K at 3.29 Å"}, "lowest_mixture_of_other_formulas": [{"formula": "K4Os2OCl10", "space_group": "I4/mmm", "share_of_atoms": 0.343, "formation_energy_eV_per_atom": -1.512, "structure_is_by_analogy": true}, {"formula": "OsO4", "space_group": "C2/c", "share_of_atoms": 0.253, "formation_energy_eV_per_atom": -1.023, "structure_is_from": "the Materials Project"}, {"formula": "KCl", "space_group": "Fm-3m", "share_of_atoms": 0.242, "formation_energy_eV_per_atom": -2.238, "structure_is_from": "the Materials Project"}, {"formula": "KOsCl6", "space_group": "C2/c", "share_of_atoms": 0.162, "formation_energy_eV_per_atom": -1.089, "structure_is_from": "Alexandria"}], "energy_above_that_mixture_meV_per_atom": 14}, "measured": ["Measured at an unlisted temperature: a = 6.991 Å and c = 8.752 Å (Kruse, Acta Crystallographica 14, 1035, 1961; COD 2310430). The relaxed volume is 0.3% smaller. In the measured cell, the relaxed fractional coordinates put every atom within 0.02 Å of its measured place.", "Measured: density 3.42 g/cm³.", "Measured: volume 23.76 Å³/atom (diffraction)."], "notes_on_the_results": {"notes": ["The relaxed crystal is itself among the listed phases, one from the Materials Project, and the Materials Project or the COD lists a sample in its space group.", "No moments survive from a start with parallel spins.", "The band gap is direct, at the zone-boundary point k = (0.5, 0.5, 0). Here k is in the reciprocal axes of the conventional cell."]}, "run_times": {"relaxation_and_ground_state": ["r²SCAN single point, 3 runs (9 atoms): from 6 s (3×3×3 k-mesh) to 13 s (192 k-points) on 4 vCPUs (AMD EPYC), summing to 30 s.", "r²SCAN relaxation (9 atoms, 75 k-points, 5 steps): 15 s on 4 vCPUs (AMD EPYC).", "r²SCAN single point with band energies, 3 runs (9 atoms, 75 k-points): from 8 s (bands at 13 k-points) to 13 s (bands at 29 k-points) on 4 vCPUs (AMD EPYC), summing to 31 s.", "r²SCAN+SOC single point with band energies (9 atoms, 3×3×3 k-mesh, bands at 8 k-points): 14 s on 4 vCPUs (AMD EPYC).", "Together these used 6.0 vCPU-minutes."]}}